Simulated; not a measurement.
{"formula": "Ni3Sn(PO4)4", "space_group": "Pm", "property": "orbital make-up of the electronic states", "method": {"name": "r²SCAN+U (U = 2.4 eV on Ni), with Löwdin's projections of the states", "program": "our DFT code", "known_error": "In our tests on eleven compounds of Cr to Ni, VASP's U, which acts on other orbitals than our DFT code's, gave the d states 1 to 9 points more of the valence edge, in one made the lowest empty state another band's, and moved the d states' centre up by up to 0.4 eV and the anion's p down by up to 0.6 in the five where those were compared, while another choice of orbitals often changes a share by 10 to 60% of itself."}, "notes": ["Our DFT code projects the states on free atoms' orbitals, made orthogonal by Löwdin's method, and our own script averages over energy, so counts and shares are approximate.", "A shell's centre is the mean energy of the middle 80% of its filled states, over all its element's atoms, and its marks are the means around their 10% and 90% points. Its count includes its share of the bonds, so a formally empty shell has one too.", "What a shell has below the lowest energy that is counted, as in the 2s bands of N, O and F, is left out, so its count can be short.", "Energies are from the Fermi level, and states are counted down to −12 eV, or −17 for Sn 5s. A shell may have gaps between its marks, so its centre is a mean and needn't be a level. Weight in a distant band can pull a mark far out, and the centre too.", "The U lowers the filled states of the shell that it acts on and raises the empty ones, so these figures depend on its size.", "Densities of states are of both spins, and are converged to about 5%, except beside narrow peaks and in dips. Those at the Fermi level are averaged over about 0.1 eV, so beside a steep edge they take in its tail.", "The rest of the states lies in shells that aren't named, such as most elements' outer s, or in no orbital, as between the atoms. Most metals' empty p shells aren't projected on, so their neighbours' counts and shares take in part of that weight.", "These states are calculated without spin–orbit coupling, which would split Sn 5p.", "The remaining notes are on the crystal's structure and ground state.", "r²SCAN+U can choose the wrong magnetic order, or give one to a crystal that really has none."], "caution": "The crystal's structure or ground state is in some doubt; see the notes after the results.", "structure": {"cell": {"a": 4.767, "b": 5.743, "c": 9.725, "beta": 90.31}, "sites": [["Ni", "1a", 0, 0, 0], ["Ni", "1a", 0.3618, 0, 0.5012], ["Ni", "1b", 0.5039, 0.5, 0.9535], ["Sn", "1b", 0.8695, 0.5, 0.4491], ["P", "1a", 0.5467, 0, 0.821], ["P", "1a", 0.8175, 0, 0.3088], ["P", "1b", 0.0533, 0.5, 0.128], ["P", "1b", 0.3084, 0.5, 0.6439], ["O", "1a", 0.1265, 0, 0.3377], ["O", "1a", 0.2291, 0, 0.8401], ["O", "1a", 0.5964, 0, 0.6673], ["O", "1a", 0.7536, 0, 0.1565], ["O", "1b", 0.1179, 0.5, 0.2836], ["O", "1b", 0.259, 0.5, 0.7964], ["O", "1b", 0.6211, 0.5, 0.6141], ["O", "1b", 0.7356, 0.5, 0.1135], ["O", "2c", 0.1549, 0.2939, 0.5673], ["O", "2c", 0.2024, 0.2906, 0.0587], ["O", "2c", 0.6629, 0.2084, 0.3838], ["O", "2c", 0.6989, 0.2084, 0.893]], "relaxed_in": "r²SCAN+U (U = 2.4 eV on Ni)", "starting_structure": "a calculated one from the Alexandria database"}, "values": {"filled_shells": {"Ni 3d": {"electrons_per_atom": 8.1, "centre_eV": -3.03, "lower_mark_eV": -5.6, "upper_mark_eV": -1.0}, "Sn 5s": {"electrons_per_atom": 0.6, "centre_eV": -8.52, "lower_mark_eV": -9.9, "upper_mark_eV": -4.7}, "Sn 5p": {"electrons_per_atom": 0.9, "centre_eV": -5.98, "lower_mark_eV": -8.6, "upper_mark_eV": -3.0}, "P 3p": {"electrons_per_atom": 1.0, "centre_eV": -5.5, "lower_mark_eV": -6.9, "upper_mark_eV": -2.5}, "O 2p": {"electrons_per_atom": 5.0, "centre_eV": -3.39, "lower_mark_eV": -7.0, "upper_mark_eV": -0.8}}, "states_at_the_fermi_level_per_eV_per_atom": 0.08, "mean_states_per_eV_per_atom_in_ranges_from_the_fermi_level": {"−1.5 to 0 eV": 0.62, "−0.3 to 0 eV": 0.17, "0 to 0.3 eV": 0.15, "0 to 1.5 eV": 0.056}, "shares_at_the_fermi_level_percent": {"O 2p": 72, "Ni 3d": 23, "P 3p": 1, "the rest": 3}, "states_at_the_fermi_level_per_eV_per_atom_of_its_element": {"Ni 3d": 0.15, "Sn 5s": 0.001, "Sn 5p": 0.001, "P 3p": 0.004, "O 2p": 0.087}}, "ground_state": {"method": "r²SCAN+U", "program": "our DFT code", "energy_above_hull_meV_per_atom": 98, "magnetic_order": "ferromagnetic", "kind_of_order_is_decided_in_this_method": false}, "notes_on_the_results": {"notes": ["Within 1.5 eV of the Fermi level the density of states, per eV and atom and averaged over about 0.1 eV, is highest (0.91) at −0.95 eV. Within 1.5 eV of the Fermi level it is lowest (0.000) at the upper end of that range.", "The remaining notes are on the crystal's structure and ground state.", "The magnetic order is undecided, since the lowest states are too close to rank with confidence.", "The electrons with a U may settle in several states, and this is the lowest that a search found in this cell.", "The ground state's Fermi level lies about 0.5 eV below a gap of about 2.4 eV, with 2 holes between them for every 24 atoms.", "The crystal comes out as a metal with its U, which suits insulators: a U favours moments, and an order of charges or orbitals that would open a gap can be missed."]}, "run_times": {"this_property": ["Our DFT code, r²SCAN+U single point with density of states (24 atoms, 192 k-points, 1,176-point k-mesh for the density of states, spin-polarised): 5.7 min on 16 vCPUs (AMD EPYC)."]}}